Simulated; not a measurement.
{"formula": "Cs4SrCl6", "space_group": "R-3c", "property": "Bader charges", "method": {"name": "r²SCAN+rVV10, with Bader's analysis of the density", "program": "our DFT code", "known_error": "In our tests on over 100 crystals, our DFT code's and VASP's mean charges of an element differed by 0.01 e in the median, and by about 0.3 e at most, in perchlorates, where our DFT code's match a calculation with all the electrons."}, "notes": ["A Bader charge is not an oxidation state: in a salt it's usually smaller, and in an alloy it also counts how the atoms share the space.", "Our own script averages the atoms' charges, and gives any maximum of the density on a bond between two like atoms of a non-metal or metalloid to those atoms.", "The remaining notes are on the crystal's structure and ground state.", "The gap of a halide in r²SCAN+rVV10 is typically 25 to 35% too narrow, by our tests."], "structure": {"cell": {"a": 13.064, "c": 16.629}, "sites": [["Cs", "6a", 0, 0, 0.25], ["Cs", "18e", 0.3703, 0, 0.25], ["Sr", "6b", 0, 0, 0], ["Cl", "36f", 0.0262, 0.1906, 0.3994]], "relaxed_in": "r²SCAN+rVV10", "starting_structure": "a calculated one from the Alexandria database"}, "values": {"mean_charges_e": {"Cs": 0.86, "Sr": 1.6, "Cl": -0.84}, "mean_basin_volumes_Å3": {"Cs": 38.4, "Sr": 18.1, "Cl": 36.5}}, "ground_state": {"method": "r²SCAN+rVV10", "program": "our DFT code", "energy_above_hull_meV_per_atom": 15, "magnetic_order": "none"}, "notes_on_the_results": {"notes": ["The basins leave out 5% of the cell, where the density is under 0.001 electrons per bohr³."]}, "run_times": {"this_property": ["Our DFT code, r²SCAN+rVV10 single point with Bader charges (22 atoms, 54 k-points): 17 s on 16 vCPUs (Intel Xeon)."]}}